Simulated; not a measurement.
{"formula": "BaZnAs2O7", "space_group": "P2_1/c", "property": "electric field gradients and quadrupole couplings", "method": {"name": "r²SCAN", "program": "dft", "known_error": "In our tests on 74 crystals, 83 quadrupole couplings of various elements lay typically 10% from the measured ones, and within 25% four times in five, though small ones can be far off."}, "notes": ["The gradients are for atoms at rest. Vzz is the tensor's principal value of largest size. A coupling is the size of eQVzz/h, for the isotope's tabulated quadrupole moment Q (Stone, IAEA, INDC(NDS)-0833, 2021). A site's number counts its element's sites in the structure's order.", "The remaining notes are on the crystal's structure and ground state.", "The gap in r²SCAN is typically 20 to 30% too narrow, by our tests."], "caution": "Some of these results are doubtful; see the notes after them.", "structure": {"cell": {"a": 5.644, "b": 8.556, "c": 14.504, "beta": 112.8}, "sites": [["Ba", "4e", 0.0019, 0.1529, 0.2855], ["Zn", "4e", 0.282, 0.1488, 0.6129], ["As", "4e", 0.3418, 0.6857, 0.0133], ["As", "4e", 0.4066, 0.5333, 0.6574], ["O", "4e", 0.0913, 0.6637, 0.9038], ["O", "4e", 0.1595, 0.5607, 0.6902], ["O", "4e", 0.307, 0.5913, 0.1093], ["O", "4e", 0.3239, 0.1211, 0.7639], ["O", "4e", 0.3276, 0.6133, 0.5375], ["O", "4e", 0.3642, 0.1515, 0.4854], ["O", "4e", 0.4821, 0.1536, 0.1486]], "relaxed_in": "r²SCAN", "starting_structure": "a measured one from the Crystallography Open Database"}, "values": {"sites": {"Ba": {"Vzz_1e21_V_per_m2": -7.21, "asymmetry": 0.84, "isotope": "137Ba", "quadrupole_coupling_size_MHz": 41.1, "highest_NQR_line_MHz": 22.9}, "Zn": {"Vzz_1e21_V_per_m2": 5.96, "asymmetry": 0.43, "isotope": "67Zn", "quadrupole_coupling_size_MHz": 17.6, "highest_NQR_line_MHz": 5.1}, "As1": {"Vzz_1e21_V_per_m2": 11.6, "asymmetry": 0.29, "Vzz_axis": "towards a neighbouring O", "isotope": "75As", "quadrupole_coupling_size_MHz": 87.2, "highest_NQR_line_MHz": 44.2}, "As2": {"Vzz_1e21_V_per_m2": 10.7, "asymmetry": 0.44, "Vzz_axis": "towards a neighbouring O", "isotope": "75As", "quadrupole_coupling_size_MHz": 80.4, "highest_NQR_line_MHz": 41.5}, "O1": {"Vzz_1e21_V_per_m2": 13.3, "asymmetry": 0.35, "isotope": "17O", "quadrupole_coupling_size_MHz": 8.25, "highest_NQR_line_MHz": 2.42}, "O2": {"Vzz_1e21_V_per_m2": 13.0, "asymmetry": 0.03, "isotope": "17O", "quadrupole_coupling_size_MHz": 8.06, "highest_NQR_line_MHz": 2.42}, "O3": {"Vzz_1e21_V_per_m2": 13.0, "asymmetry": 0.23, "isotope": "17O", "quadrupole_coupling_size_MHz": 8.06, "highest_NQR_line_MHz": 2.39}, "O4": {"Vzz_1e21_V_per_m2": 12.4, "asymmetry": 0.32, "isotope": "17O", "quadrupole_coupling_size_MHz": 7.66, "highest_NQR_line_MHz": 2.25}, "O5": {"Vzz_1e21_V_per_m2": 14.2, "asymmetry": 0.72, "isotope": "17O", "quadrupole_coupling_size_MHz": 8.82, "highest_NQR_line_MHz": 2.44}, "O6": {"Vzz_1e21_V_per_m2": 14.1, "asymmetry": 0.34, "isotope": "17O", "quadrupole_coupling_size_MHz": 8.76, "highest_NQR_line_MHz": 2.57}, "O7": {"Vzz_1e21_V_per_m2": 13.6, "asymmetry": 0.32, "isotope": "17O", "quadrupole_coupling_size_MHz": 8.4, "highest_NQR_line_MHz": 2.47}}}, "ground_state": {"method": "r²SCAN", "program": "dft", "energy_above_hull_meV_per_atom": 0, "magnetic_order": "none"}, "notes_on_the_results": {"notes": ["By Löwdin's projections, As1's p orbital along the axis of Vzz holds 0.66 electrons, and the two across it 0.66 each on average; As2's p orbital along the axis of Vzz holds 0.67 electrons, and the two across it 0.66 each on average. These counts move charge from anions to cations, so they compare only between sites with like neighbours, and to about 0.03 electron. In our tests an imbalance of under 0.2 electron followed the gradient poorly.", "Where the asymmetry is near 1, Vzz's sign and axis say little."]}, "run_times": {"this_property": ["r²SCAN single point with electric field gradients (44 atoms, 60 k-points): 30 s on 16 vCPUs (AMD EPYC).", "r²SCAN single point (44 atoms, 60 k-points): 37 s on 16 vCPUs (AMD EPYC).", "Together these used 18 vCPU-minutes."]}}